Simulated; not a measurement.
{"formula": "Ba5Al5Pb", "space_group": "P-6m2", "property": "Raman spectrum", "method": {"name": "harmonic modes at Γ, from force constants by perturbation theory in r²SCAN", "program": "The DFT code, with our own scripts for the modes and their symmetries", "known_error": "In our tests on 8 metals, half of 23 measured Raman lines were met within 2.1%, but three were 13 to 15% off."}, "notes": ["The lines' areas aren't calculated.", "The k-points can move a metal's low modes far: in our tests a denser mesh raised one by half in one metal, and made a large imaginary one real in another.", "The vibrations are calculated without spin–orbit coupling, which can shift them with such heavy atoms."], "caution": "Some of these results are doubtful; see the notes after them.", "values": {"lines_allowed_by_symmetry": 14, "strongest_line_cm-1": null, "strongest_line_percent_of_area": null, "strongest_line_efficiency_1e-9_per_cm_per_sr": null, "total_efficiency_1e-9_per_cm_per_sr": null, "lines": [{"frequency_cm-1": 42, "symmetry": "E′", "kinetic_energy_and_motion": "Pb 51%, Ba 43%"}, {"frequency_cm-1": 52, "symmetry": "E″", "kinetic_energy_and_motion": "Ba 99%"}, {"frequency_cm-1": 72, "symmetry": "E′", "kinetic_energy_and_motion": "Ba 90%"}, {"frequency_cm-1": 73, "symmetry": "A1′", "kinetic_energy_and_motion": "Ba 100%"}, {"frequency_cm-1": 89, "symmetry": "E″", "kinetic_energy_and_motion": "Ba 97%"}, {"frequency_cm-1": 90, "symmetry": "A1′", "kinetic_energy_and_motion": "Ba 100%"}, {"frequency_cm-1": 96, "symmetry": "E′", "kinetic_energy_and_motion": "Ba 72%, Pb 28%"}, {"frequency_cm-1": 137, "symmetry": "E′", "kinetic_energy_and_motion": "Al 77%, Ba 23%"}, {"frequency_cm-1": 162, "symmetry": "A1′", "kinetic_energy_and_motion": "Al 100%"}, {"frequency_cm-1": 170, "symmetry": "E″", "kinetic_energy_and_motion": "Al 97%"}, {"frequency_cm-1": 179, "symmetry": "E′", "kinetic_energy_and_motion": "Al 95%"}, {"frequency_cm-1": 252, "symmetry": "E′", "kinetic_energy_and_motion": "Al 100%"}, {"frequency_cm-1": 253, "symmetry": "E″", "kinetic_energy_and_motion": "Al 99%"}, {"frequency_cm-1": 310, "symmetry": "A1′", "kinetic_energy_and_motion": "Al 100%"}], "optical_modes_by_where_symmetry_allows_them": {"Raman": "4A1′ + 4E″", "infrared": "5A2″", "Raman and infrared": "6E′", "neither Raman nor infrared": "A2′"}}, "structure": {"cell": {"a": 6.076, "c": 11.281}, "sites": [["Ba", "1a", 0, 0, 0], ["Ba", "2h", "1/3", "2/3", 0.3286], ["Ba", "2i", "2/3", "1/3", 0.2025], ["Al", "2g", 0, 0, 0.3258], ["Al", "3k", 0.8221, 0.1779, 0.5], ["Pb", "1c", "1/3", "2/3", 0]], "relaxed_in": "r²SCAN", "starting_structure": "a calculated one from the Materials Project"}, "ground_state": {"method": "r²SCAN", "program": "dft", "energy_above_hull_meV_per_atom": 0, "magnetic_order": "none"}, "notes_on_the_results": {"notes": ["In r²SCAN the crystal has no gap, so any laser would be in resonance.", "A separate calculation of its harmonic spectrum, by frozen waves, found no imaginary mode at its own wavevectors."]}, "run_times": {"this_property": ["r²SCAN DFPT Γ-point phonons with their ground state (11 atoms, 320 k-points): 18 min on 16 vCPUs (Intel Xeon)."]}}